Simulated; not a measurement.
{"formula": "K3La3ZrS8", "space_group": "R-3m", "property": "relaxed structure and formation energy", "method": {"name": "r²SCAN+rVV10", "program": "dft"}, "notes": ["A learned potential took the relaxation's first steps, and DFT finished it. No distortion of lower symmetry was looked for, except any that an order of spins or orbitals brings, so the crystal may be unstable against one.", "The hull is built from a list of measured and predicted phases of these elements, in the same method. Most of those were relaxed by a learned potential and then loosely by DFT, which in a few left the potential's cell as it was.", "In our tests the cohesive energies of 22 transition metals missed by 0.4 eV per atom on average, and a compound carries its elements' errors in proportion.", "A label such as S1 counts that element's sites, in the structure's order.", "Our list of phases has no other structure of this formula, so none was compared.", "The gap in r²SCAN+rVV10 is typically 20 to 30% too narrow, by our tests."], "values": {"formation_energy_eV_per_atom": -2.111, "energy_above_hull_meV_per_atom": 34, "cohesive_energy_eV_per_atom": 5.18, "band_gap_eV": 2.43, "gap_is_direct": true, "least_direct_gap_eV": 2.43, "density_g_per_cm3": 3.34, "volume_Å3_per_atom": 29.21, "magnetic_order": "none", "dimensions_of_bonding": 3, "is_polar": false, "nearest_neighbours_Å": {"Zr–S": 2.61, "La–S": 2.87, "K–S": 3.19}, "neighbours": {"K": "6 S (2 at 3.19 and 4 at 3.20 Å) [KS₆ octahedron, angles 72 to 108°]", "La": "6 S (2 at 2.87 and 4 at 2.90 Å) [LaS₆ octahedron, angles 77 to 103°]", "Zr": "6 S at 2.61 Å [ZrS₆ octahedron]", "S1": "3 La at 2.87 Å and 3 K at 3.19 Å", "S2": "1 Zr at 2.61 Å, 2 La at 2.90 Å and 2 K at 3.20 Å"}, "lowest_mixture_of_other_formulas": [{"formula": "KLaS2", "space_group": "R-3m", "share_of_atoms": 0.533, "formation_energy_eV_per_atom": -2.205, "structure_is_from": "the Materials Project"}, {"formula": "La2ZrS5", "space_group": "Pnma", "share_of_atoms": 0.267, "formation_energy_eV_per_atom": -2.331, "structure_is_from": "the Materials Project"}, {"formula": "K2ZrS3", "space_group": "C2/m", "share_of_atoms": 0.2, "formation_energy_eV_per_atom": -1.74, "structure_is_by_analogy": true}], "energy_above_that_mixture_meV_per_atom": 34}, "structure": {"cell": {"a": 8.303, "c": 22.014}, "sites": [["K", "9d", 0.5, 0, 0.5], ["La", "9e", 0.5, 0, 0], ["Zr", "3a", 0, 0, 0], ["S", "6c", 0, 0, 0.262], ["S", "18h", 0.1514, 0.8486, 0.0656]], "relaxed_in": "r²SCAN+rVV10", "before_relaxation": {"source": "a calculated one from the Alexandria database", "space_group": "R-3m", "cell": {"a": 8.349, "c": 22.403}, "sites": [["K", "9d", 0.5, 0, 0.5], ["La", "9e", 0.5, 0, 0], ["Zr", "3a", 0, 0, 0], ["S", "6c", 0, 0, 0.2635], ["S", "18h", 0.1519, 0.8481, 0.0643]]}}, "notes_on_the_results": {"notes": ["Through its 6 S, La shares edges with 4 La and 2 Zr. Through its 6 S, Zr shares edges with 6 La. That count leaves out K.", "The formation energy is relative to bcc K, double hcp La, ω-Zr (lower in r²SCAN+rVV10 than its usual form) and orthorhombic S₈.", "No moments survive from a start with parallel spins.", "The band gap is direct, at Γ."], "on_the_method": {"known_error": "On compounds with a large volume per atom in our tests, it missed measured formation enthalpies by 0.06 eV per atom and volumes by 1.7% on average. Its competing phases and elements may have used any of our builds. Put on one zero, their energies agreed within 0.13 meV per atom in nine of ten, but about one magnetic run in fifty ended in another state."}}, "run_times": {"relaxation_and_ground_state": ["The learned potential PET-MAD, first guess at the structure, which DFT may not use (15 atoms): 12 s on 4 vCPUs (AMD EPYC).", "r²SCAN+rVV10 single point, 2 runs (15 atoms): 14 s (25 k-points, spin-polarised) and 16 s (108 k-points) on 4 vCPUs (AMD EPYC).", "r²SCAN+rVV10 relaxation (15 atoms, 25 k-points, 4 steps): 8 s on 16 vCPUs (AMD EPYC).", "r²SCAN+rVV10 single point with band energies (15 atoms, 25 k-points, bands at 35 k-points): 11 s on 16 vCPUs (AMD EPYC).", "r²SCAN+rVV10 single point with band energies (15 atoms, 25 k-points, bands at 3 k-points): 7 s on 4 vCPUs (AMD EPYC).", "Together these used 8.3 vCPU-minutes."]}}